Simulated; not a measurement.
{"formula": "MgVBO4", "space_group": "Cmcm", "property": "orbital make-up of the electronic states", "method": {"name": "r²SCAN+U (U = 1 eV on V), with Löwdin's projections of the states", "program": "our DFT code", "known_error": "In our tests on eleven compounds of Cr to Ni, VASP's U, which acts on other orbitals than our DFT code's, gave the d states 1 to 9 points more of the valence edge, in one made the lowest empty state another band's, and moved the d states' centre up by up to 0.4 eV and the anion's p down by up to 0.6 in the five where those were compared, while another choice of orbitals often changes a share by 10 to 60% of itself."}, "notes": ["Our DFT code projects the states on free atoms' orbitals, made orthogonal by Löwdin's method, and our own script averages over energy, so counts and shares are approximate.", "A shell's centre is the mean energy of the middle 80% of its filled states, over all its element's atoms, and its marks are the means around their 10% and 90% points. Its count includes its share of the bonds, so a formally empty shell has one too.", "What a shell has below the lowest energy that is counted, as in the 2s bands of N, O and F, is left out, so its count can be short.", "Energies are from the valence-band top, and states are counted down to −12 eV. A shell may have gaps between its marks, so its centre is a mean and needn't be a level. Weight in a distant band can pull a mark far out, and the centre too.", "The U lowers the filled states of the shell that it acts on and raises the empty ones, so these figures depend on its size.", "The shares of the highest filled and the lowest empty state are means over any states that are degenerate with them. Those within 0.3 eV can differ, since a flatter band nearby can outweigh that state.", "The rest of the states lies in shells that aren't named, such as most elements' outer s, or in no orbital, as between the atoms. Most metals' empty p shells aren't projected on, so their neighbours' counts and shares take in part of that weight.", "The remaining notes are on the crystal's structure and ground state.", "In our tests on oxides, the gap in r²SCAN with a U missed measured ones by 0.5 eV on average, and was about as often too wide as too narrow.", "r²SCAN+U can choose the wrong magnetic order, or give one to a crystal that really has none."], "caution": "The crystal's structure or ground state is in some doubt; see the notes after the results.", "structure": {"cell": {"a": 5.234, "b": 7.91, "c": 6.052}, "sites": [["Mg", "4c", 0, 0.3304, 0.25], ["V", "4a", 0, 0, 0], ["B", "4c", 0, 0.6569, 0.25], ["O", "8f", 0, 0.2415, 0.5534], ["O", "8g", 0.2323, 0.5379, 0.25]], "relaxed_in": "r²SCAN+U (U = 1 eV on V)", "starting_structure": "a calculated one from the Alexandria database"}, "values": {"filled_shells": {"V 3d": {"electrons_per_atom": 3.1, "centre_eV": -2.12, "lower_mark_eV": -6.4, "upper_mark_eV": -0.1}, "B 2p": {"electrons_per_atom": 1.0, "centre_eV": -6.63, "lower_mark_eV": -7.4, "upper_mark_eV": -4.9}, "O 2p": {"electrons_per_atom": 5.1, "centre_eV": -4.37, "lower_mark_eV": -7.5, "upper_mark_eV": -2.1}}, "shares_within_0.3_eV_of_the_valence_band_top_percent": {"V 3d": 78, "O 2p": 19, "B 2p": 1, "the rest": 2}, "shares_within_0.3_eV_of_the_conduction_band_bottom_percent": {"V 3d": 83, "O 2p": 15, "B 2p": 1, "the rest": 1}, "shares_of_the_highest_filled_state_percent": {"V 3d": 75, "O 2p": 23, "B 2p": 1, "the rest": 2}, "shares_of_the_lowest_empty_state_percent": {"V 3d": 83, "O 2p": 15, "the rest": 2}}, "ground_state": {"method": "r²SCAN+U", "program": "our DFT code", "energy_above_hull_meV_per_atom": 94, "magnetic_order": "antiferromagnetic"}, "notes_on_the_results": {"notes": ["The remaining notes are on the crystal's structure and ground state.", "The electrons with a U may settle in several states, and this is the lowest that a search found in this cell."]}, "run_times": {"this_property": ["Our DFT code, r²SCAN+U single point with density of states (28 atoms, 72 k-points, 756-point k-mesh for the density of states, spin-polarised): 55 s on 16 vCPUs (AMD EPYC)."]}}